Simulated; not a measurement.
{"formula": "SnS", "space_group": "Cmcm", "property": "self-trapping of a carrier as a small polaron", "of": {"carrier": "electron"}, "method": {"name": "r²SCAN+rVV10 supercell at one k-point, searched from several distortions in PBEsol, with the carrier's self-interaction avoided by taking its energy from an orbital of the distorted, neutral cell and its forces from a run with a twentieth of it", "program": "VASP 6.6.1, with our DFT code for the permittivities", "known_error": "In 34 cases in oxides and halides, of which only three were free holes, it agreed with measurement on whether a carrier traps itself."}, "notes": ["A starting distortion around a single atom was calculated for Sn, and for no other element.", "The values leave out spin–orbit coupling.", "The remaining notes are on the crystal's structure and ground state.", "A real form can lie above another if it is made at high pressure or temperature. DFT can also misrank two forms, as r²SCAN puts rutile above anatase, and hcp Co above bcc."], "caution": "Some of these results are doubtful; see the notes after them.", "values": {"trapping_energy_eV": 0.0}, "structure": {"cell": {"a": 4.062, "b": 11.565, "c": 4.063}, "sites": [["Sn", "4c", 0, 0.1251, 0.25], ["S", "4c", 0, 0.3476, 0.25]], "relaxed_in": "r²SCAN+rVV10", "starting_structure": "a calculated one from the Materials Project"}, "ground_state": {"method": "r²SCAN+rVV10", "program": "our DFT code", "energy_above_hull_meV_per_atom": 23, "magnetic_order": "none"}, "notes_on_the_results": {"notes": ["By its imaginary polar vibration the perfect crystal would distort at 0 K, and these numbers are for the undistorted form.", "The supercell has 48 atoms, and its images lie 11.6 Å apart. In that cell, at one mean-value k-point, away from Γ, VASP relaxed three starting distortions with PBEsol, in which none bound the electron, and then the likeliest of them with r²SCAN+rVV10. In r²SCAN+rVV10, at that k-point, the undistorted cell's lowest empty orbital is 76% on Sn and 24% on S, counting only what lies within spheres about the atoms, which would miss much of it if it is s-like.", "No self-trapped electron was found. From the likeliest starting structure it spread too far to count as localised in both functionals, even when the forces that it exerts on the atoms were artificially increased. So the trapping energy is given as 0. A large polaron, wider than the cell, isn't ruled out.", "The remaining notes are on the crystal's structure and ground state.", "The crystal lies 23 meV per atom above another structure of this formula, a measured one (COD 8104281) in space group Pnma.", "In r²SCAN+rVV10, a gap as narrow as this crystal's is often half the real one, or less."]}, "run_times": {"this_property": ["Our DFT code, r²SCAN single point, 2 runs (4 atoms): 3 s (120 k-points) and 7 s (400 k-points) on 4 vCPUs (AMD EPYC).", "Our DFT code, r²SCAN single point with band energies, 4 runs (4 atoms, 240 k-points): from 5 s (bands at 10 k-points) to 8 s (bands at 239 k-points) on 4 vCPUs (AMD EPYC), summing to 25 s.", "Our DFT code, r²SCAN DFPT Γ-point phonons, permittivity and Born charges with their ground state (4 atoms, 240 k-points, 750-point k-mesh for the density and further k-points of its own for the field's response): 36 s on 16 vCPUs (AMD EPYC)."]}}